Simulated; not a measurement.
{"film": "borophosphosilicate glass with three B and two P to 14 Si", "guest": "Ta", "charge": "+1", "method": "Plane-wave PAW DFT in our DFT code, at Γ, in fixed periodic cells with one added atom of the guest. Many starts were proposed by a learned potential, and r²SCAN found every structure here, with a cutoff of 330 eV, coarse grids and a held total spin. Energies are single points at those structures, with a free spin and the program's search for lower electronic states, in r²SCAN, r²SCAN+rVV10 and PBEsol at 570 eV, and in HSE06 and DD-PBE0 at 510 eV. (The cutoffs are smooth, and the program's warnings quote their upper ends, 10% higher.) Another method may prefer another site, spin or path than r²SCAN's. DD-PBE0 is PBE0 with 1/ε∞ of exact exchange, here 0.46. A full shell with a wide gap was tested for a magnetic state only in r²SCAN. There is no spin–orbit coupling, and no thermal or zero-point term. A cell's highest filled and lowest empty Kohn–Sham levels are given where they lie at the guest, shifted for its images, which can put them outside the gap.", "cells": "The film is modelled by 5 periodic cells, with no surface, which were chosen from 12 for a low energy and a wide gap. Each was built from chosen groups, with no dangling bond, by Wooten, Winer and Weaire's bond switching on our own rough springs, at a chosen 2.18 g/cm³, so its chemistry is assumed, and a deposited film has more defects. The learned potential PET-MAD-S 1.6 then relaxed each, with or without a brief anneal, and kept whichever of 40 or more local disturbances lowered it, and r²SCAN+rVV10 relaxed it to zero stress. This record uses 2 of them.", "check_against_measurements": "This film and charge haven't been checked. In the method's main check, which it missed, singly charged ions' barriers in SiO₂ and As₂Se₃ were about a quarter too low. Six looser comparisons were from 56% too low to 31% too high, and four disputed or doubtful measurements were missed by factors of 2 to 9.", "known_errors": "Cells' barriers scatter by a median 21% of their mean. A missed chain leaves a barrier too high, and a missed site too low. Searched twice as hard from another seed, 11 barriers under 2.8 eV moved by a mean of 7% (37% at worst). Higher ones are usually too high: 11 moved by a mean of 12% (39% at worst), mostly downwards. The RPA, at r²SCAN's structures, differed from 113 full shells' barriers by a mean of 4%, and VASP's r²SCAN from 14 barriers by 1%. In cells four times as large, 9 barriers at charge +1 moved by a mean of 1.4%, and 3 other saddles weren't found again. Real films have rarer and deeper traps, and other defects, than a few small cells do.", "film_alone": {"atoms_in_a_cell": {"Si": 28, "B": 6, "P": 4, "O": 75}, "density_g_per_cm3": 2.26, "r²SCAN_permittivity_at_Γ_as_a_median_of_three_cells": {"static": 3.95, "optical": 2.19}, "gap_at_Γ_eV": {"r²SCAN": 5.89, "r²SCAN+rVV10": 5.76, "PBEsol": 5.25, "HSE06": 7.01, "DD-PBE0": 9.91}}, "definitions": "A cell's barrier is the highest top on the lowest chain of hops found that takes the guest from its lowest site to a site at least 10 Å away, and counts from the lowest site. The search, in r²SCAN, pulled the guest from the low sites in many directions, ran elastic bands between some of them, converged the saddles that mattered, and relaxed to both sides of each. The other methods were run only at the first site and r²SCAN's one or two highest tops, so they can miss their own highest. It's that atom's own barrier, with no field and no other defect. The charge is the whole cell's, and the barrier has no correction for its images. The film's strain energy is that of its atoms as they stand, with the guest taken away, over the untouched film. Its lasting change compares the last site with the first, each emptied and relaxed. Two of the film's atoms count as bonded up to 0.33 Å over their covalent radii's sum, unless both are Si, Ge, B or P and they share two or more N, O or C neighbours. A bond is listed as broken or made only if their distance also changes by over 0.5 Å, and a metal's contacts with metals, Si or Ge aren't listed.", "this_charge's_mean_energy_over_the_stablest_at_mid-gap_eV": {"r²SCAN": 0.0, "HSE06": 0.0}, "mean_barrier_eV": {"r²SCAN": 5.25, "r²SCAN+rVV10": 5.27, "PBEsol": 5.08, "HSE06": 5.05, "DD-PBE0": 4.98}, "methods_spread_percent_of_r²SCAN's": 6, "methods_agree_on_the_cells'_order": true, "rates": {"about": "log₁₀ of the rate a second of such a move, from each method's mean barrier, with an assumed prefactor of 10¹³ a second, no field, and the film and the charge unchanged. An error of 0.2 eV is 1.5 powers of ten at 400 °C.", "100 °C": {"r²SCAN": -57.9, "r²SCAN+rVV10": -58.2, "PBEsol": -55.6, "HSE06": -55.2, "DD-PBE0": -54.3, "r²SCAN's_slowest_and_fastest_cells": [-62.3, -53.4]}, "400 °C": {"r²SCAN": -26.3, "r²SCAN+rVV10": -26.5, "PBEsol": -25.0, "HSE06": -24.8, "DD-PBE0": -24.3, "r²SCAN's_slowest_and_fastest_cells": [-28.8, -23.8]}}, "by_cell": {"cell 1": {"search": "433 pulls (177 of them drawing together atoms of the film that had lost a bond) and 25 bands met 327 sites and 17 converged saddles, in 32,457 force calls, of which the last 1,921 gained little or nothing.", "barrier_eV": {"r²SCAN": 5.58, "r²SCAN+rVV10": 5.59, "PBEsol": 5.39, "HSE06": 5.34, "DD-PBE0": 5.13}, "r²SCAN": {"lowest_site": {"film's_bonds_changed": {"broken": {"P–O": 4}, "made": {"B–O": 1, "P–O": 1}}, "neighbours_Å": "O 1.79, O 1.84, O 1.86, O 1.87", "guest's_Bader_charge_e": 2.95, "cell's_moment_μB": 0, "lowest_empty_level": {"over_the_film's_valence_edge_eV": 3.34, "share_on_the_guest": 0.08}, "film's_strain_energy_eV": 15.21, "atoms_within_3.6_Å_of_the_guest_xyz": "O -0.97 1.48 0.30; O -0.04 -1.00 1.55; O 1.73 0.50 -0.46; O -0.94 -1.08 -1.21; P -2.21 -2.08 -0.80; Si 2.57 1.86 -0.10; B -2.07 2.42 -0.05; O 2.00 2.30 1.34; Si 0.60 -1.47 2.99; O -2.89 1.75 -1.02"}, "highest_top": {"distance_from_the_lowest_site_Å": 8.8, "film's_bonds_changed_since_then": {"broken": {"Si–O": 1, "B–O": 1, "P–O": 1}, "made": {"Si–O": 1, "P–O": 3}}, "neighbours_Å": "O 1.83, O 2.01, O 2.07, O 2.17", "guest's_Bader_charge_e": 1.96, "cell's_moment_μB": 0.0, "guest's_Hirshfeld_moment_μB": 0.01, "highest_filled_level": {"over_the_film's_valence_edge_eV": 2.3, "share_on_the_guest": 0.64}, "lowest_empty_level": {"over_the_film's_valence_edge_eV": 3.88, "share_on_the_guest": 0.61}, "film's_strain_energy_eV": 9.3, "atoms_within_3.6_Å_of_the_guest_xyz": "O -0.77 0.89 -1.41; O 0.40 -1.59 1.17; O -1.92 -0.77 -0.17; O 0.87 -1.03 -1.70; Si -0.84 -0.69 -2.14; O 2.72 1.48 0.13; P -0.13 -3.00 1.36; Si -2.67 -1.84 0.74; Si 2.40 -1.29 -2.17; O 3.29 -0.86 -0.92; O -1.70 -2.05 -2.41"}, "hops": [{"top_eV": 4.4, "top_is": "the highest point of a pull or a band, as no saddle converged", "neighbours_at_the_top_Å": "O 1.90, O 2.02, O 2.05, O 2.33, O 2.39, O 2.76, O 2.78", "next_site_eV": 2.28, "neighbours_there_Å": "O 1.72, O 1.92, O 2.08, O 2.32, O 2.38, Si 2.59", "guest_moves_Å": 3.0, "film's_largest_move_Å": 3.6, "lesser_sites_passed": 8}, {"top_eV": 5.13, "top_is": "the highest point of a pull or a band, as no saddle converged", "neighbours_at_the_top_Å": "O 1.72, O 1.95, O 2.15, O 2.48, O 2.49, Si 2.65, O 2.90", "next_site_eV": 1.63, "neighbours_there_Å": "O 1.70, O 1.92, O 2.04, O 2.50, Si 2.61, O 2.79", "guest_moves_Å": 1.5, "film's_largest_move_Å": 1.5}, {"top_eV": 4.1, "top_is": "the highest point of a pull or a band, as no saddle converged", "neighbours_at_the_top_Å": "O 1.70, O 1.87, O 2.27, O 2.96", "next_site_eV": 2.16, "neighbours_there_Å": "O 1.71, O 1.89, O 2.33, P 2.37, O 2.46, O 2.53", "guest_moves_Å": 4.8, "film's_largest_move_Å": 2.7, "lesser_sites_passed": 2}, {"top_eV": 5.37, "top_is": "the highest point of a pull or a band, as no saddle converged", "neighbours_at_the_top_Å": "O 1.70, O 2.23, O 2.28, P 2.33, O 2.46, O 2.54, O 2.78", "next_site_eV": 2.14, "neighbours_there_Å": "O 1.71, O 1.88, O 2.04, O 2.22, Si 2.52", "guest_moves_Å": 3.3, "film's_largest_move_Å": 3.1, "lesser_sites_passed": 2}, {"top_eV": 5.58, "top_is": "the highest point of a pull or a band, as no saddle converged", "neighbours_at_the_top_Å": "O 1.83, O 2.01, O 2.07, O 2.17", "next_site_eV": 1.09, "neighbours_there_Å": "O 1.70, O 1.90, O 2.06, O 2.46, O 2.54, Si 2.63", "guest_moves_Å": 2.5, "film's_largest_move_Å": 1.4, "lesser_sites_passed": 1}, {"top_eV": 3.86, "top_is": "the highest point of a pull or a band, as no saddle converged", "neighbours_at_the_top_Å": "O 1.69, O 2.21, O 2.58, O 2.61", "next_site_eV": 4.24, "neighbours_there_Å": "O 1.70, O 2.30, O 2.30, O 2.41, O 2.45, O 2.58", "guest_moves_Å": 3.7, "film's_largest_move_Å": 4.0, "lesser_sites_passed": 1}], "film's_bonds_changed_at_the_end": {"broken": {"B–O": 1, "P–O": 1}, "made": {"P–O": 3}}, "lasting_change_in_the_film_eV": -2.25}}, "cell 2": {"search": "1008 pulls (424 of them drawing together atoms of the film that had lost a bond) and 11 bands met 537 sites and 49 converged saddles, in 63,757 force calls, of which the last 3,233 gained little or nothing.", "barrier_eV": {"r²SCAN": 4.92, "r²SCAN+rVV10": 4.94, "PBEsol": 4.77, "HSE06": 4.75, "DD-PBE0": 4.82}, "r²SCAN": {"lowest_site": {"film's_bonds_changed": {"broken": {"Si–O": 2, "P–O": 4}, "made": {"Si–O": 2, "P–P": 1, "P–O": 1}}, "neighbours_Å": "O 1.86, O 1.88, O 1.88, O 1.93, O 2.03", "guest's_Bader_charge_e": 3.07, "cell's_moment_μB": 0, "highest_filled_level": {"over_the_film's_valence_edge_eV": 0.05, "share_on_the_guest": 0.01}, "lowest_empty_level": {"over_the_film's_valence_edge_eV": 3.83, "share_on_the_guest": 0.41}, "film's_strain_energy_eV": 16.34, "atoms_within_3.6_Å_of_the_guest_xyz": "O -0.78 0.20 -1.68; O -0.86 0.98 1.35; O 1.43 1.22 -0.02; O 1.36 -1.35 -0.18; O -1.04 -1.60 0.69; Si 2.08 -2.23 -1.30; P -1.97 -2.70 0.09; Si 3.00 1.48 0.27; Si -0.77 1.56 2.89; Si -1.22 -0.20 -3.20; O -3.01 -1.78 -0.80"}, "highest_top": {"distance_from_the_lowest_site_Å": 10.3, "film's_bonds_changed_since_then": {"broken": {"Si–O": 3, "P–P": 1, "P–O": 1}, "made": {"Si–O": 2, "P–O": 3}}, "neighbours_Å": "O 1.68, O 1.90, O 2.31, Si 2.61", "guest's_Bader_charge_e": 2.24, "cell's_moment_μB": 0, "lowest_empty_level": {"over_the_film's_valence_edge_eV": 2.67, "share_on_the_guest": 0.66}, "film's_strain_energy_eV": 12.71, "atoms_within_3.6_Å_of_the_guest_xyz": "O 1.45 -0.52 -0.67; O -0.06 -1.18 1.49; O 0.16 2.26 -0.45; Si -1.53 -1.82 -1.07; O 2.12 -0.46 1.95; O 0.11 -0.43 -3.00; P 1.28 -1.78 2.13; O -0.21 2.46 2.00; Si 1.24 2.65 -1.68; O -2.56 -1.02 -2.04; O 2.57 1.87 -1.31; O -2.39 -2.47 0.15; Si -0.41 3.37 0.68; O 1.87 -2.77 1.09"}, "hops": [{"top_eV": 3.33, "neighbours_at_the_top_Å": "O 1.71, O 1.93, O 2.09, O 2.19, P 2.58, O 2.61, P 3.00", "next_site_eV": 1.28, "neighbours_there_Å": "O 1.72, O 1.95, O 1.97, P 2.53, P 2.74", "guest_moves_Å": 1.9, "film's_largest_move_Å": 3.9, "lesser_sites_passed": 5}, {"top_eV": 4.02, "top_is": "the highest point of a pull or a band, as no saddle converged", "neighbours_at_the_top_Å": "O 1.72, O 1.91, P 2.48, P 2.53, O 2.55", "next_site_eV": 2.71, "neighbours_there_Å": "O 1.73, O 1.92, O 1.99, P 2.56", "guest_moves_Å": 0.7, "film's_largest_move_Å": 2.6}, {"top_eV": 3.9, "neighbours_at_the_top_Å": "O 1.74, O 2.01, O 2.35, O 2.36, P 2.55", "next_site_eV": 2.87, "neighbours_there_Å": "O 1.71, O 2.09, P 2.38, O 2.38, O 2.55", "guest_moves_Å": 1.2, "film's_largest_move_Å": 1.6}, {"top_eV": 4.75, "neighbours_at_the_top_Å": "O 1.71, O 2.19, O 2.24, O 2.37, Si 2.52, O 2.55", "next_site_eV": 2.54, "neighbours_there_Å": "O 1.71, O 1.85, O 2.11, O 2.31, Si 2.66", "guest_moves_Å": 4.5, "film's_largest_move_Å": 2.7, "lesser_sites_passed": 4}, {"top_eV": 4.18, "neighbours_at_the_top_Å": "O 1.72, O 2.07, O 2.10, O 2.27, O 2.70", "next_site_eV": 3.1, "neighbours_there_Å": "O 1.74, O 1.98, O 2.01, O 2.26, O 2.48, Si 2.52, O 2.63", "guest_moves_Å": 2.3, "film's_largest_move_Å": 2.1}, {"top_eV": 4.92, "neighbours_at_the_top_Å": "O 1.68, O 1.90, O 2.31, Si 2.61", "next_site_eV": 4.05, "neighbours_there_Å": "O 1.70, O 1.88, O 2.30, O 2.31, Si 2.60", "guest_moves_Å": 5.2, "film's_largest_move_Å": 5.8, "lesser_sites_passed": 6}], "film's_bonds_changed_at_the_end": {"broken": {"Si–O": 3, "P–P": 1, "P–O": 1}, "made": {"Si–O": 2, "P–O": 3}}, "lasting_change_in_the_film_eV": -4.26}}}, "doubts": ["Some of these results are doubtful; see the notes after them."], "notes_on_the_results": {"doubts": ["The highest top in cell 1 is the highest point of a pull or a band, as no saddle converged, so it's rough.", "The search in cell 1 was still finding lower chains or sites near its end."]}, "run_times": ["further relaxations at one charge, in r²SCAN at the searches' cutoff, in our DFT code, 2 runs (114 atoms): 122 to 144 s each on one H100.", "a stretch of the search for hops, in r²SCAN at the searches' cutoff, in our DFT code, 7 runs (114 atoms): 451 to 4,225 s each on one H100.", "searches for saddles and their ends with a learned potential, and not DFT, 4 runs (114 atoms): 745 to 812 s each on one shared H100.", "bands that could complete a lower chain, in r²SCAN at the searches' cutoff, in our DFT code, 2 runs (114 atoms): 85 to 135 s each on one H100.", "single points in r²SCAN, with the search for lower states, in our DFT code, 8 runs (113 to 114 atoms): 197 to 1,966 s each on 8 vCPUs (AMD EPYC 9755).", "single points in r²SCAN, then r²SCAN+rVV10, then PBEsol, with the search for lower states, in our DFT code, 5 runs (114 atoms): 266 to 896 s each on 8 vCPUs (AMD EPYC 9755).", "single points in HSE06, then DD-PBE0, with the search for lower states, in our DFT code, 5 runs (114 atoms): 31 to 126 s each on one H100.", "relaxations of the film with the guest taken out, in r²SCAN at the searches' cutoff, in our DFT code, 2 runs (113 atoms): 590 to 805 s each on 4 vCPUs (AMD EPYC 9755)."]}